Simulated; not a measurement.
{"formula": "LaRhAg", "space_group": "Cmcm", "property": "electric field gradients and quadrupole couplings", "method": {"name": "r²SCAN", "program": "dft", "known_error": "In our tests on 74 crystals, 83 quadrupole couplings of various elements lay typically 10% from the measured ones, and within 25% four times in five, though small ones can be far off."}, "notes": ["The gradients are for atoms at rest. Vzz is the tensor's principal value of largest size. A coupling is the size of eQVzz/h, for the isotope's tabulated quadrupole moment Q (Stone, IAEA, INDC(NDS)-0833, 2021)."], "caution": "Some of these results are doubtful; see the notes after them.", "values": {"sites": {"La": {"Vzz_1e21_V_per_m2": -4.23, "asymmetry": 0.62, "Vzz_axis": "along b", "isotope": "139La", "quadrupole_coupling_size_MHz": 21.0, "highest_NQR_line_MHz": 4.33}, "Rh": {"Vzz_1e21_V_per_m2": -9.24, "asymmetry": 0.88}, "Ag": {"Vzz_1e21_V_per_m2": -3.29, "asymmetry": 0.06}}}, "structure": {"cell": {"a": 3.845, "b": 17.744, "c": 3.929}, "sites": [["La", "4c", 0, 0.099, 0.25], ["Rh", "4c", 0, 0.4462, 0.25], ["Ag", "4c", 0, 0.2842, 0.25]], "relaxed_in": "r²SCAN", "starting_structure": "a calculated one from the Alexandria database"}, "ground_state": {"method": "r²SCAN", "program": "dft", "energy_above_hull_meV_per_atom": 57, "magnetic_order": "none"}, "notes_on_the_results": {"notes": ["At Rh and Ag, a coarser mesh of k-points may change the gradient by up to a quarter, or by 0.04 × 10²¹ V/m² where it is small.", "Where the asymmetry is near 1, Vzz's sign and axis say little."]}, "run_times": {"this_property": ["r²SCAN single point with electric field gradients, 2 runs (6 atoms): 14 s (1,512 k-points) and 22 s (3,000 k-points) on 16 vCPUs (AMD EPYC)."]}}